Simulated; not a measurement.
{"formula": "Sc4Pt2CuZn", "space_group": "R-3m", "property": "plasma frequency and Fermi velocity", "method": {"name": "r²SCAN", "program": "The DFT code and BoltzTraP2 26.3.1", "known_error": "In our tests on 28 metals, its plasma frequencies missed the measured ones by 13% in the median and were mostly too high, most of all in the magnets Fe and FeSn, at 1.7 and 2.6 times the measured."}, "notes": ["BoltzTraP2 interpolated the bands from 2891 irreducible k-points. The sums over the Fermi surface are at 300 K, without spin–orbit coupling. The plasma frequency is Drude's, unscreened. All electrons are taken to have one mean free path λ, which isn't calculated. Correlations that make electrons heavier are left out."], "structure": {"cell": {"a": 4.637, "c": 22.708}, "sites": [["Sc", "6c", 0, 0, 0.123], ["Sc", "6c", 0, 0, 0.3731], ["Pt", "6c", 0, 0, 0.2485], ["Cu", "3a", 0, 0, 0], ["Zn", "3b", 0, 0, 0.5]], "relaxed_in": "r²SCAN", "starting_structure": "a calculated one from the Alexandria database"}, "values": {"plasma_frequency_eV": 4.61, "rms_fermi_velocity_1e5_m_per_s": 5.02, "resistivity_times_mean_free_path_1e-16_ohm_m2": 12.2, "lowest_plasma_frequency_eV": 4.57, "highest_plasma_frequency_eV": 4.63, "resistivity_times_mean_free_path_along_best_axis_1e-16_ohm_m2": 12.1, "resistivity_times_mean_free_path_along_worst_axis_1e-16_ohm_m2": 12.3}, "ground_state": {"method": "r²SCAN", "program": "dft", "energy_above_hull_meV_per_atom": 2, "magnetic_order": "none"}, "notes_on_the_results": {"notes": ["The plasma frequency is 4.63 eV in the ab plane and 4.57 along c, with a root mean square of 4.61. On their own k-mesh, these sums have 0.57 states per eV and atom at the Fermi level.", "The resistivity times λ is 12.1 × 10⁻¹⁶ Ω m² in the ab plane and 12.3 along c, with a harmonic mean of 12.2."]}, "run_times": {"this_property": ["r²SCAN single point with band energies, 2 runs (8 atoms, 392 k-points): 18 s (bands at 58 k-points) and 25 s (bands at 144 k-points) on 4 vCPUs (AMD EPYC).", "r²SCAN single point with band energies, 8 runs (8 atoms, 392 k-points): from 12 s (bands at 396 k-points) to 27 s (bands at 1,445 k-points) on 16 vCPUs (AMD EPYC), summing to 2.4 min.", "BoltzTraP2, band interpolation and Boltzmann transport, 5 runs (8 atoms, 5 bands): from 4 s (58 irreducible k-points) to 76 s (2,891 irreducible k-points) on 4 vCPUs (AMD EPYC), summing to 1.7 min.", "Together these used 49 vCPU-minutes."]}}